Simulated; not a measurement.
{"material": "NaNbO₃/AgTaO₃ on AgTaO₃(001)", "family": "junctions of perovskite oxides", "design": {"substrate": "AgTaO3", "face": "001", "first": "NaNbO3", "second": "AgTaO3"}, "junction": "NaNbO₃/AgTaO₃ on AgTaO₃(001)", "structure": "perovskite", "substrate": "AgTaO₃", "face": "(001)", "method": {"program": "dft", "version": "0.2.0 for most permittivities and relaxations of superlattices", "settings": "PAW at 520 eV. Each layer is relaxed in r²SCAN as a strained bulk crystal. Its band edges are those of a dielectric-dependent hybrid, which is PBE0 with its share of exact exchange set once to the inverse of the layer's electronic permittivity in r²SCAN. r²SCAN adds the shifts from a finer k-mesh and from spin–orbit coupling. The potentials at the atoms of an r²SCAN superlattice line up the two layers, whose middles are held while the interfaces relax, and the barriers are the mean of its two interfaces'."}, "check_against_measurements": {"summary": "The barrier for holes was compared with five measured junctions (Schafranek et al., 2011; Treske et al., 2015; Baniecki et al., 2017; Kim et al., 2019; Hoffmann et al., 2026), which are too few for a verdict. Two of the five are photoemission values that their authors think 0.3 and 0.4 eV too small, and two more junctions were left out since laboratories disagree. Its mean error was 0.58 eV in a value, more than the measured values' mean size of 0.34 eV, and 0.43 eV in a change between two junctions, which beats predicting no change (0.73 eV) only through one of the five. Two barriers calculated as 1.1 eV were measured as 0.16 and 0.30 eV, and one calculated as −0.54 eV as 0.15 eV. HSE06, which hadn't been chosen beforehand, did better on the same five, with 0.37 eV in a value and 0.16 eV in a change. The barrier for electrons did worse than predicting no change, with a mean error of 1.2 eV on six junctions, whose values were derived from valence offsets and gaps, or from tunnelling fits that their authors call underestimates (Kim et al., 2017 and 2019; Cho et al., 2021). Alloys and the gaps are unchecked.", "properties": {"barrier for holes": {"bar": "missed, with too few cases, an error in a change of 0.43 eV, against a bar of 0.35 and 0.73 for predicting no change, and an error in a value of 0.58 eV, against a bar of 0.17", "least_change_taken_as_resolved": "0.75 eV"}}, "failed": {"barrier for electrons": "an error in a change of 0.83 eV, against a bar of 0.13 and 0.27 for predicting no change"}}, "warnings": "An alloy is one small ordered cell, the interfaces are undoped, and the atoms don't vibrate. Whether a layer could be grown, or would relax its strain, separate or take another structure, is untested. Each bulk layer keeps a centre of inversion, so a ferroelectric is calculated unpolarised. The superlattice's free planes can polarise. In five junctions with a titanate, barring their moves in the plane changed the r²SCAN line-up by up to 0.05 eV. Relaxed in the DFT code's r²SCAN, eleven alloys' lattice constants lay from 0.1% below to 0.8% above the interpolated ones, so an alloy's strains can be out by that much. Two B cations in equal amounts are in rock-salt order, whose gap may be far from a random alloy's. The layers share an AO plane at one interface and a BO₂ plane at the other, and the barriers are the mean of the two. Those planes leave no charge even where the cations' valences differ, so any electron gas is left out.", "definitions": "The barrier for electrons is the second layer's conduction edge less the first's, and that for holes is the first's valence edge less the second's. Of the four methods, the last is the result, and the only one that the check against measurements speaks of. The substrate only sets the lattice in the plane. Strain is positive under tension, against a lattice that in an alloy is interpolated linearly between calculated ones.", "barriers_from_the_first_layer_into_the_second_eV": {"r²SCAN": {"electrons": 0.502, "holes": -0.548}, "HSE06": {"electrons": 0.577, "holes": -0.421}, "dielectric-dependent hybrid": {"electrons": 0.538, "holes": -0.514}, "that hybrid with spin–orbit coupling": {"electrons": 0.533, "holes": -0.604}}, "calculated_alignment": "staggered (type II)", "layers": [{"material": "NaNbO₃", "is_an_ordered_model_of_an_alloy": false, "strains_along_the_cell_vectors_in_the_plane_percent": [1.13, 1.13], "principal_strains_in_the_plane_percent": [1.13, 1.13], "strain_along_the_growth_percent": -0.28, "mean_bonds_A": {"Nb–O": 1.989}, "mean_B_O_B_angles_degrees": {"in the plane": 159.6, "across the plane": 156.5}, "electronic_permittivity_r2scan": 5.58, "share_of_exact_exchange": 0.179, "orbitals_of_the_edges_r2scan": {"valence": {"O 2p": 0.996}, "conduction": {"O 2p": 0.013, "Nb 4d": 0.987}}, "gap_eV": {"r²SCAN": 2.36, "HSE06": 3.264, "dielectric-dependent hybrid": 3.407, "that hybrid with spin–orbit coupling": 3.394}, "structure_before_relaxing_A": {"symbols": ["O", "O", "O", "O", "O", "O", "O", "O", "O", "O", "O", "O", "Nb", "Nb", "Nb", "Nb", "Na", "Na", "Na", "Na"], "cell": [[5.554, 0.0, 0.0], [0.0, 5.554, 0.0], [0.0, 0.0, 7.714861]], "positions": [[1.24965, 1.52735, -0.192868], [4.02665, 1.24965, 0.192868], [1.52735, 4.30435, -0.192868], [4.30435, 4.02665, 0.192868], [0.277705, 0.0, 1.928715], [2.499295, 2.777, 1.928715], [1.24965, 1.52735, 4.050298], [4.02665, 1.24965, 3.664562], [1.52735, 4.30435, 4.050298], [4.30435, 4.02665, 3.664562], [-0.277705, 0.0, 5.786146], [3.054705, 2.777, 5.786146], [0.0, 0.0, 0.0], [2.777, 2.777, 0.0], [0.0, 0.0, 3.85743], [2.777, 2.777, 3.85743], [2.777, 0.0, 1.928715], [0.0, 2.777, 1.928715], [2.777, 0.0, 5.786146], [0.0, 2.777, 5.786146]]}, "structure_after_relaxing_A": {"symbols": ["O", "O", "O", "O", "O", "O", "O", "O", "O", "O", "O", "O", "Nb", "Nb", "Nb", "Nb", "Na", "Na", "Na", "Na"], "cell": [[5.554, 0.0, 0.0], [0.0, 5.554, 0.0], [0.0, 0.0, 7.745549]], "positions": [[1.23699, 1.538209, 7.462689], [4.01399, 1.238791, 0.28286], [1.54001, 4.315209, 7.462689], [4.31701, 4.015791, 0.28286], [0.39731, 0.061414, 1.936387], [2.37969, 2.838414, 1.936387], [1.23699, 1.538209, 4.155635], [4.01399, 1.238791, 3.589914], [1.54001, 4.315209, 4.155635], [4.31701, 4.015791, 3.589914], [5.15669, -0.061414, 5.809162], [3.17431, 2.715586, 5.809162], [0.0, 0.0, 0.0], [2.777, 2.777, 0.0], [0.0, 0.0, 3.872775], [2.777, 2.777, 3.872775], [2.809083, -0.112628, 1.936387], [-0.032083, 2.664372, 1.936387], [2.744917, 0.112628, 5.809162], [0.032083, 2.889628, 5.809162]]}}, {"material": "AgTaO₃", "is_an_ordered_model_of_an_alloy": false, "strains_along_the_cell_vectors_in_the_plane_percent": [0.0, 0.0], "principal_strains_in_the_plane_percent": [0.0, 0.0], "strain_along_the_growth_percent": 0.07, "mean_bonds_A": {"Ta–O": 1.99}, "mean_B_O_B_angles_degrees": {"in the plane": 161.3, "across the plane": 162.3}, "electronic_permittivity_r2scan": 5.93, "share_of_exact_exchange": 0.169, "orbitals_of_the_edges_r2scan": {"valence": {"O 2p": 0.436, "Ag 4d": 0.559}, "conduction": {"Ta 5d": 1.0}}, "gap_eV": {"r²SCAN": 2.314, "HSE06": 3.42, "dielectric-dependent hybrid": 3.431, "that hybrid with spin–orbit coupling": 3.324}, "structure_before_relaxing_A": {"symbols": ["O", "O", "O", "O", "O", "O", "O", "O", "O", "O", "O", "O", "Ta", "Ta", "Ta", "Ta", "Ag", "Ag", "Ag", "Ag"], "cell": [[5.554, 0.0, 0.0], [0.0, 5.554, 0.0], [0.0, 0.0, 7.854]], "positions": [[1.24965, 1.52735, -0.196364], [4.02665, 1.24965, 0.196364], [1.52735, 4.30435, -0.196364], [4.30435, 4.02665, 0.196364], [0.277681, 0.0, 1.9635], [2.499319, 2.777, 1.9635], [1.52735, 1.24965, 4.123364], [4.30435, 1.52735, 3.730636], [1.24965, 4.02665, 4.123364], [4.02665, 4.30435, 3.730636], [-0.277681, 0.0, 5.8905], [3.054681, 2.777, 5.8905], [0.0, 0.0, 0.0], [2.777, 2.777, 0.0], [0.0, 0.0, 3.927], [2.777, 2.777, 3.927], [2.777, 0.0, 1.9635], [0.0, 2.777, 1.9635], [2.777, 0.0, 5.8905], [0.0, 2.777, 5.8905]]}, "structure_after_relaxing_A": {"symbols": ["O", "O", "O", "O", "O", "O", "O", "O", "O", "O", "O", "O", "Ta", "Ta", "Ta", "Ta", "Ag", "Ag", "Ag", "Ag"], "cell": [[5.554, 0.0, 0.0], [0.0, 5.554, 0.0], [0.0, 0.131086, 7.859649]], "positions": [[1.218605, 1.688135, 7.64296], [3.995605, 1.219952, 0.21669], [1.558395, 4.465135, 7.64296], [4.335395, 3.996952, 0.21669], [0.306145, 0.032772, 1.964912], [2.470855, 2.809772, 1.964912], [1.558395, 1.285495, 4.146514], [4.335395, 1.622592, 3.713135], [1.218605, 4.062495, 4.146514], [3.995605, 4.399592, 3.713135], [5.247855, 0.098315, 5.894737], [3.083145, 2.875315, 5.894737], [0.0, -0.0, 0.0], [2.777, 2.777, -0.0], [0.0, 0.065543, 3.929825], [2.777, 2.842543, 3.929825], [2.769594, 0.032772, 1.964912], [0.007406, 2.809772, 1.964912], [2.784406, 0.098315, 5.894737], [-0.007406, 2.875315, 5.894737]]}}], "superlattice": {"thicknesses_A": {"AgTaO₃": 21.6, "NaNbO₃": 25.2}, "atoms_held": [1, 3, 6, 8, 11, 14, 17, 20, 23, 26, 29, 31, 34, 36, 39, 42, 45, 48, 51, 53, 56, 59, 63, 66, 70, 73, 76, 79, 82, 85, 89, 92, 95, 98, 102, 105, 108, 111, 115, 118], "structure_before_relaxing_A": {"symbols": ["O", "O", "O", "O", "O", "O", "O", "O", "O", "O", "O", "O", "O", "O", "O", "O", "O", "O", "O", "O", "O", "O", "O", "O", "O", "O", "O", "O", "O", "O", "O", "O", "O", "Ta", "Ta", "Ta", "Ta", "Ta", "Ta", "Ta", "Ta", "Ta", "Ta", "Ta", "Ag", "Ag", "Ag", "Ag", "Ag", "Ag", "Ag", "Ag", "Ag", "Ag", "Ag", "O", "O", "O", "O", "O", "O", "O", "O", "O", "O", "O", "O", "O", "O", "O", "O", "O", "O", "O", "O", "O", "O", "O", "O", "O", "O", "O", "O", "O", "O", "O", "O", "O", "O", "O", "O", "O", "O", "O", "Nb", "Nb", "Nb", "Nb", "Nb", "Nb", "Nb", "Nb", "Nb", "Nb", "Nb", "Nb", "Nb", "Na", "Na", "Na", "Na", "Na", "Na", "Na", "Na", "Na", "Na", "Na", "Na", "Na"], "cell": [[5.554, 0.0, 0.0], [0.0, 5.554, 0.0], [0.0, 0.360487, 46.787069]], "positions": [[1.218605, 1.917535, 46.57038], [1.218605, 1.688135, 7.64296], [1.218605, 1.819221, 15.502609], [3.995605, 1.351038, 8.076339], [3.995605, 1.482124, 15.935988], [1.558395, 4.694535, 46.57038], [1.558395, 4.465135, 7.64296], [1.558395, 4.596221, 15.502609], [4.335395, 4.128038, 8.076339], [4.335395, 4.259124, 15.935988], [0.306145, 0.032772, 1.964912], [0.306145, 0.163858, 9.824561], [0.306145, 0.294944, 17.68421], [2.470855, 2.809772, 1.964912], [2.470855, 2.940858, 9.824561], [2.470855, 3.071944, 17.68421], [1.558395, 1.285495, 4.146514], [1.558395, 1.416581, 12.006163], [1.558395, 1.547667, 19.865812], [4.335395, 1.622592, 3.713135], [4.335395, 1.753678, 11.572784], [4.335395, 1.884764, 19.432433], [1.218605, 4.062495, 4.146514], [1.218605, 4.193581, 12.006163], [1.218605, 4.324667, 19.865812], [3.995605, 4.399592, 3.713135], [3.995605, 4.530678, 11.572784], [3.995605, 4.661764, 19.432433], [5.247855, 0.098315, 5.894737], [5.247855, 0.229401, 13.754386], [3.083145, 2.875315, 5.894737], [3.083145, 3.006401, 13.754386], [3.083145, 3.137487, 21.614035], [0.0, -0.0, -0.0], [0.0, 0.131086, 7.859649], [0.0, 0.262172, 15.719298], [2.777, 2.908086, 7.859649], [2.777, 3.039172, 15.719298], [0.0, 0.065543, 3.929825], [0.0, 0.196629, 11.789474], [0.0, 0.327715, 19.649123], [2.777, 2.842543, 3.929825], [2.777, 2.973629, 11.789474], [2.777, 3.104715, 19.649123], [2.769594, 0.032772, 1.964912], [2.769594, 0.163858, 9.824561], [2.769594, 0.294944, 17.68421], [0.007406, 2.809772, 1.964912], [0.007406, 2.940858, 9.824561], [0.007406, 3.071944, 17.68421], [2.784406, 0.098315, 5.894737], [2.784406, 0.229401, 13.754386], [5.546594, 2.875315, 5.894737], [5.546594, 3.006401, 13.754386], [5.546594, 3.137487, 21.614035], [1.23699, 1.898696, 23.267562], [1.23699, 1.898696, 31.013111], [1.23699, 1.898696, 38.75866], [4.01399, 1.599278, 23.833282], [4.01399, 1.599278, 31.578831], [4.01399, 1.599278, 39.32438], [4.01399, 1.238791, 0.28286], [1.54001, 4.675696, 23.267562], [1.54001, 4.675696, 31.013111], [1.54001, 4.675696, 38.75866], [4.31701, 4.376278, 23.833282], [4.31701, 4.376278, 31.578831], [4.31701, 4.376278, 39.32438], [4.31701, 4.015791, 0.28286], [0.39731, 0.4219, 25.486809], [0.39731, 0.4219, 33.232358], [0.39731, 0.4219, 40.977907], [2.37969, 3.1989, 25.486809], [2.37969, 3.198901, 33.232358], [2.37969, 3.1989, 40.977907], [1.23699, 1.898696, 27.706057], [1.23699, 1.898696, 35.451606], [1.23699, 1.898696, 43.197155], [4.01399, 1.599278, 27.140336], [4.01399, 1.599278, 34.885885], [4.01399, 1.599278, 42.631434], [1.54001, 4.675696, 27.706057], [1.54001, 4.675696, 35.451606], [1.54001, 4.675696, 43.197155], [4.31701, 4.376278, 27.140336], [4.31701, 4.376278, 34.885885], [4.31701, 4.376278, 42.631434], [5.15669, 0.299072, 21.614035], [5.15669, 0.299072, 29.359584], [5.15669, 0.299072, 37.105133], [5.15669, 5.853073, 44.850682], [3.17431, 3.076072, 29.359584], [3.17431, 3.076072, 37.105133], [3.17431, 3.076072, 44.850682], [0.0, 0.360486, 23.550422], [0.0, 0.360486, 31.295971], [0.0, 0.360486, 39.04152], [2.777, 3.137487, 23.550422], [2.777, 3.137486, 31.295971], [2.777, 3.137486, 39.04152], [2.777, 2.777, -0.0], [0.0, 0.360486, 27.423197], [0.0, 0.360486, 35.168746], [0.0, 0.360486, 42.914295], [2.777, 3.137487, 27.423197], [2.777, 3.137486, 35.168746], [2.777, 3.137486, 42.914295], [2.809083, 0.247858, 25.486809], [2.809083, 5.801859, 33.232358], [2.809083, 5.801859, 40.977907], [5.521917, 3.024859, 25.486809], [5.521917, 3.024859, 33.232358], [5.521917, 3.024858, 40.977907], [2.744917, 0.473114, 21.614035], [2.744917, 0.473114, 29.359584], [2.744917, 0.473114, 37.105133], [2.744917, 0.473114, 44.850682], [0.032083, 3.250114, 29.359584], [0.032083, 3.250114, 37.105133], [0.032083, 3.250114, 44.850682]]}, "structure_after_relaxing_A": {"symbols": ["O", "O", "O", "O", "O", "O", "O", "O", "O", "O", "O", "O", "O", "O", "O", "O", "O", "O", "O", "O", "O", "O", "O", "O", "O", "O", "O", "O", "O", "O", "O", "O", "O", "Ta", "Ta", "Ta", "Ta", "Ta", "Ta", "Ta", "Ta", "Ta", "Ta", "Ta", "Ag", "Ag", "Ag", "Ag", "Ag", "Ag", "Ag", "Ag", "Ag", "Ag", "Ag", "O", "O", "O", "O", "O", "O", "O", "O", "O", "O", "O", "O", "O", "O", "O", "O", "O", "O", "O", "O", "O", "O", "O", "O", "O", "O", "O", "O", "O", "O", "O", "O", "O", "O", "O", "O", "O", "O", "O", "Nb", "Nb", "Nb", "Nb", "Nb", "Nb", "Nb", "Nb", "Nb", "Nb", "Nb", "Nb", "Nb", "Na", "Na", "Na", "Na", "Na", "Na", "Na", "Na", "Na", "Na", "Na", "Na", "Na"], "cell": [[5.554, 0.0, 0.0], [0.0, 5.554, 0.0], [0.0, 0.360487, 46.787069]], "positions": [[1.194956, 1.928427, 46.495096], [1.218605, 1.688135, 7.64296], [1.219343, 1.819014, 15.505185], [3.995605, 1.351038, 8.076339], [3.995357, 1.481952, 15.942792], [1.571933, 4.706987, 46.496275], [1.558395, 4.465135, 7.64296], [1.557638, 4.594708, 15.498469], [4.335395, 4.128038, 8.076339], [4.336513, 4.258097, 15.939564], [0.325766, 0.020143, 1.959097], [0.306145, 0.163858, 9.824561], [0.313661, 0.289503, 17.688501], [2.450966, 2.810341, 1.960527], [2.470855, 2.940858, 9.824561], [2.462774, 3.081305, 17.687849], [1.557484, 1.287324, 4.146877], [1.558395, 1.416581, 12.006163], [1.569457, 1.53538, 19.898137], [4.336835, 1.62268, 3.699685], [4.335395, 1.753678, 11.572784], [4.346016, 1.886695, 19.431897], [1.220226, 4.06405, 4.151918], [1.218605, 4.193581, 12.006163], [1.245181, 4.342045, 19.908413], [3.99582, 4.400436, 3.703306], [3.995605, 4.530678, 11.572784], [3.977224, 4.6789, 19.452403], [5.246005, 0.099161, 5.89111], [5.247855, 0.229401, 13.754386], [3.085466, 2.873635, 5.891759], [3.083145, 3.006401, 13.754386], [3.109524, 3.1535, 21.604293], [-0.022138, 0.135033, -0.000726], [0.0, 0.131086, 7.859649], [0.002778, 0.268415, 15.724305], [2.777, 2.908086, 7.859649], [2.780643, 3.045254, 15.721364], [0.004053, 0.06602, 3.927044], [0.0, 0.196629, 11.789474], [-0.010716, 0.258156, 19.660577], [2.779784, 2.845187, 3.923517], [2.777, 2.973629, 11.789474], [2.77562, 3.022844, 19.65368], [2.762227, 0.062463, 1.966561], [2.769594, 0.163858, 9.824561], [2.767478, 0.275882, 17.684435], [0.01623, 2.828226, 1.960213], [0.007406, 2.940858, 9.824561], [0.010383, 3.06213, 17.690599], [2.784845, 0.09913, 5.893403], [2.784406, 0.229401, 13.754386], [5.546558, 2.874569, 5.893084], [5.546594, 3.006401, 13.754386], [5.529503, 3.089866, 21.601613], [1.165118, 1.987504, 23.318993], [1.23699, 1.898696, 31.013111], [1.190442, 1.970405, 38.759722], [3.928303, 1.54604, 23.824373], [4.01399, 1.599278, 31.578831], [3.954473, 1.573158, 39.325349], [3.947388, 1.168247, 0.207791], [1.625052, 4.782269, 23.334485], [1.54001, 4.675696, 31.013111], [1.584672, 4.747251, 38.765552], [4.380344, 4.339114, 23.846749], [4.31701, 4.376278, 31.578831], [4.374025, 4.349115, 39.324424], [4.380555, 3.949342, 0.201341], [0.365777, 0.490354, 25.487124], [0.39731, 0.4219, 33.232358], [0.389586, 0.478876, 40.975382], [2.404318, 3.250249, 25.488448], [2.37969, 3.198901, 33.232358], [2.401913, 3.244511, 40.976648], [1.176405, 1.978428, 27.698455], [1.23699, 1.898696, 35.451606], [1.180508, 1.987726, 43.186296], [3.937144, 1.55216, 27.147215], [4.01399, 1.599278, 34.885885], [3.961454, 1.548413, 42.639724], [1.598998, 4.754903, 27.688716], [1.54001, 4.675696, 35.451606], [1.624529, 4.768475, 43.183326], [4.391688, 4.32967, 27.140422], [4.31701, 4.376278, 34.885885], [4.398232, 4.321216, 42.635898], [5.211933, 0.365594, 21.607212], [5.166661, 0.320353, 29.355872], [5.15669, 0.299072, 37.105133], [5.196931, 5.841356, 44.847255], [3.164939, 3.102793, 29.356573], [3.17431, 3.076072, 37.105133], [3.149021, 3.060649, 44.850756], [0.038174, 0.189608, 23.556477], [0.0, 0.360486, 31.295971], [0.015162, 0.222372, 39.048177], [2.753294, 2.969191, 23.564038], [2.777, 3.137486, 31.295971], [2.747754, 3.001493, 39.041283], [2.782639, 2.92259, -0.010012], [0.026871, 0.201932, 27.416253], [0.0, 0.360486, 35.168746], [-0.158614, 0.346734, 42.882924], [2.745819, 2.977865, 27.420503], [2.777, 3.137486, 35.168746], [2.613376, 3.180856, 42.940245], [2.820916, 0.093597, 25.48568], [2.809083, 5.801859, 33.232358], [2.748408, 5.740198, 40.966415], [5.509885, 2.873805, 25.490585], [5.521917, 3.024859, 33.232358], [5.463397, 2.925052, 40.968928], [2.803735, 0.169109, 21.537928], [2.779208, 0.393314, 29.389904], [2.744917, 0.473114, 37.105133], [2.699952, 0.595776, 44.862987], [-0.003657, 3.174636, 29.393378], [0.032083, 3.250114, 37.105133], [-0.039274, 3.318385, 44.862767]]}}, "run_times": ["r²SCAN relaxation of a strained layer in the DFT code, 4 runs (20 atoms): 20 to 89 s each on 16 vCPUs (AMD EPYC, Intel Xeon).", "r²SCAN bands and permittivity of a strained layer in the DFT code, 2 runs (20 atoms): 75 to 118 s each on 16 vCPUs (AMD EPYC, Intel Xeon).", "r²SCAN, HSE06, dielectric-dependent hybrid and spin–orbit levels of a strained layer in the DFT code, 2 runs (20 atoms): 150 to 158 s each on 16 vCPUs (AMD EPYC, Intel Xeon).", "r²SCAN relaxation of the superlattice (120 atoms): 564 s on 16 vCPUs (Intel Xeon)."]}